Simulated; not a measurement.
{"formula": "YbZn2P2", "space_group": "P-3m1", "property": "electric field gradients and quadrupole couplings", "method": {"name": "r²SCAN", "program": "dft", "known_error": "In our tests on 74 crystals, 83 quadrupole couplings of various elements lay typically 10% from the measured ones, and within 25% four times in five, though small ones can be far off."}, "notes": ["The gradients are for atoms at rest. Vzz is the tensor's principal value of largest size. A coupling is the size of eQVzz/h, for the isotope's tabulated quadrupole moment Q (Stone, IAEA, INDC(NDS)-0833, 2021).", "Spin–orbit coupling is left out, which can move the gradients at and beside Yb. In our tests it moved some heavy elements' by next to nothing, and Bi's in Bi₂Se₃ by over half.", "The remaining notes are on the crystal's structure and ground state.", "r²SCAN binds trivalent Yb too weakly, by about 0.6 eV for each Yb atom beyond its usual error, and divalent YbCl₂ by 0.4, in our tests against measurement."], "caution": "Some of these results are doubtful; see the notes after them.", "structure": {"cell": {"a": 4.01, "c": 6.617}, "sites": [["Yb", "1a", 0, 0, 0], ["Zn", "2d", "1/3", "2/3", 0.363], ["P", "2d", "1/3", "2/3", 0.7422]], "relaxed_in": "r²SCAN", "starting_structure": "a measured one from the Crystallography Open Database"}, "values": {"sites": {"Yb": {"Vzz_1e21_V_per_m2": null}, "Zn": {"Vzz_1e21_V_per_m2": 1.04, "asymmetry": 0.0, "Vzz_axis": "along c (towards a neighbouring P)", "isotope": "67Zn", "quadrupole_coupling_size_MHz": 3.07, "highest_NQR_line_MHz": 0.921}, "P": {"Vzz_1e21_V_per_m2": -0.86, "asymmetry": 0.0}}}, "ground_state": {"method": "r²SCAN", "program": "dft", "energy_above_hull_meV_per_atom": 0, "magnetic_order": "none"}, "notes_on_the_results": {"notes": ["In 10²¹ V/m², Vzz comes out as +0.72 (asymmetry 0.00) at Yb. That isn't given as a value, since the f shell may be partly filled, and this calculation can't be relied on for which of its orbitals are filled.", "At P, a coarser mesh of k-points may change the gradient by up to a quarter, or by 0.04 × 10²¹ V/m² where it is small.", "The remaining notes are on the crystal's structure and ground state.", "r²SCAN puts ytterbium's filled 4f states too high, which often closes a gap. In that functional the crystal's electrons nearly fill whole bands, so the real one may well be a semiconductor.", "Spin–orbit coupling takes the ground state's density of states at the Fermi level from 0.15 to 1.23 per eV per atom. So large a change may come from a sharp peak, and is then unreliable."]}, "run_times": {"this_property": ["r²SCAN single point with electric field gradients (5 atoms, 5,200 k-points): 14 s on 16 vCPUs (AMD EPYC).", "r²SCAN single point with electric field gradients (5 atoms, 2,430 k-points): 28 s on 4 vCPUs (AMD EPYC).", "Together these used 5.6 vCPU-minutes."]}}